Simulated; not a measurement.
{"formula": "GeTe", "space_group": "Pnma", "property": "orbital make-up of the electronic states", "method": {"name": "r²SCAN+rVV10, with Löwdin's projections of the states", "program": "our DFT code", "known_error": "In our tests on 61 crystals, our DFT code and VASP agreed within 0.05 eV on a centre and 1 point on a share nine times in ten, but another choice of orbitals often changes a share by 10 to 60% of itself, and typically moves a centre by 0.1 eV, or by 0.3 for an early metal's d and 0.7 for a metal's p."}, "notes": ["Our DFT code projects the states on free atoms' orbitals, made orthogonal by Löwdin's method, and our own script averages over energy, so counts and shares are approximate.", "A shell's centre is the mean energy of the middle 80% of its filled states, over all its element's atoms, and its marks are the means around their 10% and 90% points. Its count includes its share of the bonds, so a formally empty shell has one too.", "Energies are from the valence-band top, and states are counted down to −17 eV. A shell may have gaps between its marks, so its centre is a mean and needn't be a level. Weight in a distant band can pull a mark far out, and the centre too.", "The shares of the highest filled and the lowest empty state are means over any states that are degenerate with them. Those within 0.3 eV can differ, since a flatter band nearby can outweigh that state.", "The rest of the states lies in shells that aren't named, such as most elements' outer s, or in no orbital, as between the atoms.", "These states are calculated without spin–orbit coupling, which would split Te 5p.", "The remaining notes are on the crystal's structure and ground state.", "A crystal with this formula and space group has been made, but this one began from another, predicted structure, and needn't have the same arrangement of atoms."], "caution": "The crystal's structure or ground state is in some doubt; see the notes after the results.", "values": {"filled_shells": {"Ge 4s": {"electrons_per_atom": 1.9, "centre_eV": -7.65, "lower_mark_eV": -11.4, "upper_mark_eV": -1.6}, "Ge 4p": {"electrons_per_atom": 2.2, "centre_eV": null, "lower_mark_eV": null, "upper_mark_eV": -1.5}, "Te 5s": {"electrons_per_atom": 1.8, "centre_eV": -11.6, "lower_mark_eV": -13.1, "upper_mark_eV": -6.7}, "Te 5p": {"electrons_per_atom": 4.1, "centre_eV": -3.27, "lower_mark_eV": -7.4, "upper_mark_eV": -1.1}}, "shares_within_0.3_eV_of_the_valence_band_top_percent": {"Te 5p": 60, "Ge 4s": 26, "Ge 4p": 11, "Te 5s": 1, "the rest": 3}, "shares_within_0.3_eV_of_the_conduction_band_bottom_percent": {"Ge 4p": 85, "Te 5p": 7, "Te 5s": 4, "Ge 4s": 1, "the rest": 4}, "shares_of_the_highest_filled_state_percent": {"Te 5p": 55, "Ge 4s": 33, "Ge 4p": 8, "Te 5s": 1, "the rest": 3}, "shares_of_the_lowest_empty_state_percent": {"Ge 4p": 94, "Te 5p": 2, "the rest": 3}}, "structure": {"cell": {"a": 11.984, "b": 4.183, "c": 4.262}, "sites": [["Ge", "4c", 0.1356, 0.25, 0.2059], ["Te", "4c", 0.3737, 0.25, 0.2537]], "relaxed_in": "r²SCAN+rVV10", "starting_structure": "a calculated one from the Alexandria database"}, "ground_state": {"method": "r²SCAN+rVV10", "program": "our DFT code", "energy_above_hull_meV_per_atom": 42, "magnetic_order": "none"}, "notes_on_the_results": {"notes": ["Part of Ge 4p lies far down, among the s bands, which pull its lower mark down to −10.8 eV, and can pull its centre too, which comes out at −4.06 eV, so neither is given as a value.", "The remaining notes are on the crystal's structure and ground state.", "The crystal lies 42 meV per atom above another structure of this formula, one from Alexandria in space group R-3m, whose strongest bonds, judged by their lengths, form layers.", "In r²SCAN+rVV10, a gap as narrow as this crystal's is often half the real one, or less."]}, "run_times": {"this_property": ["Our DFT code, r²SCAN+rVV10 single point with density of states (8 atoms, 147 k-points, 845-point k-mesh for the density of states): 41 s on 16 vCPUs (AMD EPYC)."]}}